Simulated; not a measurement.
{"formula": "SrAg2PuF8", "space_group": "Pmmm", "property": "relaxed structure and formation energy", "method": {"name": "r²SCAN", "program": "dft", "known_error": "On compounds of Pa to Cm in our tests, with or without rVV10, it missed over 50 measured formation enthalpies by 0.07 to 0.08 eV per atom and 147 volumes by 2.2% on average."}, "notes": ["A learned potential took the relaxation's first steps, and DFT finished it. No distortion of lower symmetry was looked for, except any that an order of spins or orbitals brings, so the crystal may be unstable against one.", "The values with spin–orbit coupling rest on a further run, with no atom moved and the spins started along c. All the others leave it out. With Pa to Cm we haven't tested the coupling's effect on the formation energy against measurement, and it can differ much between functionals and between programs.", "The hull is built from a list of measured and predicted phases of these elements, in the same method. Most of those were relaxed by a learned potential and then loosely by DFT, which in a few left the potential's cell as it was.", "In our tests the cohesive energies of 22 transition metals missed by 0.4 eV per atom on average, and a compound carries its elements' errors in proportion.", "In our tests the cohesive energies of Th to Cm missed by up to 1 eV per atom.", "The density takes Pu's mass number as 244.", "A label such as F1 counts that element's sites, in the structure's order.", "Our list of phases has no other structure of this formula, so none was compared.", "A partly filled 5f shell has several states in r²SCAN, and a calculation can end in one that is up to 0.1 eV per atom above the lowest, with another gap and another ranking of the magnetic orders.", "The moments on plutonium are the spins alone, without the orbital moment, which opposes the spin and is usually as large or larger. The real moments on plutonium, and their order, may be quite different, or they may vanish.", "Plutonium has no stable isotope, so this crystal is radioactive.", "Its gap is called direct or indirect in the zone of the magnetic cell, which is twice as large as the crystal's primitive cell and folds its bands. r²SCAN puts the filled 5f levels of plutonium too high and the empty ones too low, so the real gap may be much wider than r²SCAN's, as it was by 1.5 to 2 eV in our tests of three dioxides.", "r²SCAN can choose the wrong magnetic order, or give one to a crystal that really has none."], "structure": {"cell": {"a": 3.975, "b": 5.794, "c": 8.039}, "sites": [["Ag", "2q", 0, 0, 0.2331], ["Sr", "1f", 0.5, 0.5, 0], ["Pu", "1h", 0.5, 0.5, 0.5], ["F", "2m", 0, 0.2574, 0], ["F", "2n", 0, 0.2873, 0.5], ["F", "4v", 0.5, 0.2761, 0.2781]], "relaxed_in": "r²SCAN", "before_relaxation": {"source": "a calculated one from the Alexandria database", "space_group": "Pmmm", "cell": {"a": 4.025, "b": 5.936, "c": 8.104}, "sites": [["Ag", "2q", 0, 0, 0.2334], ["Sr", "1f", 0.5, 0.5, 0], ["Pu", "1h", 0.5, 0.5, 0.5], ["F", "2m", 0, 0.2601, 0], ["F", "2n", 0, 0.2906, 0.5], ["F", "4v", 0.5, 0.2767, 0.2808]]}}, "values": {"formation_energy_eV_per_atom": -3.062, "energy_above_hull_meV_per_atom": 32, "cohesive_energy_eV_per_atom": 4.55, "band_gap_eV": 0.68, "gap_is_direct": true, "least_direct_gap_eV": 0.68, "density_g_per_cm3": 6.27, "volume_Å3_per_atom": 15.43, "magnetic_order": "antiferromagnetic", "kind_of_order_is_decided_in_this_method": true, "net_moment_μB_per_formula_unit": 0.0, "formation_energy_with_spin_orbit_eV_per_atom": -3.073, "band_gap_with_spin_orbit_eV": 0.76, "dimensions_of_bonding": 3, "is_polar": false, "nearest_neighbours_Å": {"Pu–F": 2.21, "Ag–F": 2.39, "Sr–F": 2.43}, "neighbours": {"Ag": "8 F (2 at 2.39, 4 at 2.58 and 2 at 2.72 Å) [AgF₈ cube]", "Sr": "8 F (4 at 2.43 and 4 at 2.58 Å) [SrF₈ cube]", "Pu": "8 F (4 at 2.21 and 4 at 2.34 Å) [PuF₈ cube]", "F1": "2 Ag at 2.39 Å and 2 Sr at 2.43 Å", "F2": "2 Pu at 2.34 Å (116° apart) and 2 Ag at 2.72 Å", "F3": "1 Pu at 2.21 Å, 2 Ag at 2.58 Å and 1 Sr at 2.58 Å"}, "shortest_distances_of_other_pairs_Å": {"Ag–Ag": 3.75, "Sr–Sr": 3.98, "Pu–Pu": 3.98, "Ag–Sr": 3.98}, "lowest_mixture_of_other_formulas": [{"formula": "Ag2PuF6", "space_group": "P-62m", "share_of_atoms": 0.75, "formation_energy_eV_per_atom": -2.712, "structure_is_from": "our own calculations"}, {"formula": "SrF2", "space_group": "Fm-3m", "share_of_atoms": 0.25, "formation_energy_eV_per_atom": -4.24, "structure_is_from": "the Materials Project"}], "energy_above_that_mixture_meV_per_atom": 32}, "notes_on_the_results": {"notes": ["Through its 8 F, Ag shares edges with 4 Ag, 4 Sr and 4 Pu. Through its 8 F, Sr shares edges with 8 Ag, 2 Sr and 2 Pu. Through its 8 F, Pu shares edges with 8 Ag, 2 Sr and 2 Pu.", "The formation energy is relative to fcc Ag, fcc Sr (ferromagnetic in r²SCAN, unlike the real metal; the moments lower that metal by about 8 meV per Sr atom), distorted δ-Pu (not its usual form, antiferromagnetic in r²SCAN, unlike the real metal) and F₂ molecules."]}, "run_times": {"relaxation_and_ground_state": ["The learned potential PET-OMat, first guess at the structure, which DFT may not use (12 atoms): 11 s on 4 vCPUs (AMD EPYC).", "r²SCAN single point, 5 runs (12 atoms, spin-polarised): from 32 s (96 k-points, light settings) to 96 s (210 k-points) on 4 vCPUs (Intel Xeon), summing to 4.5 min.", "r²SCAN single point, 11 runs (spin-polarised): from 10 s (24 atoms, 48 k-points, light settings) to 3.6 min (24 atoms, 135 k-points) on 16 vCPUs (Intel Xeon), summing to 7.8 min.", "r²SCAN relaxation, 3 runs (spin-polarised): from 41 s (12 atoms, 96 k-points, 5 steps) to 3.5 min (24 atoms, 48 k-points, 3 steps) on 16 vCPUs (Intel Xeon), summing to 5.5 min.", "r²SCAN single point with band energies, 3 runs (24 atoms, spin-polarised): from 31 s (135 k-points, bands at 8 k-points) to 86 s (135 k-points, bands at 73 k-points) on 16 vCPUs (Intel Xeon), summing to 2.5 min.", "r²SCAN+SOC single point with band energies (24 atoms, 45 k-points, bands at 11 k-points): 4.3 min on 16 vCPUs (Intel Xeon).", "Together these used 5.7 vCPU-hours."]}}